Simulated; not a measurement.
{"formula": "Ca8Pd2Al", "space_group": "C2/m", "property": "orbital make-up of the electronic states", "method": {"name": "r²SCAN, with Löwdin's projections of the states", "program": "our DFT code", "known_error": "In our tests on 61 crystals, our DFT code and VASP agreed within 0.05 eV on a centre and 1 point on a share nine times in ten, but another choice of orbitals often changes a share by 10 to 60% of itself, and typically moves a centre by 0.1 eV, or by 0.3 for an early metal's d and 0.7 for a metal's p."}, "notes": ["Our DFT code projects the states on free atoms' orbitals, made orthogonal by Löwdin's method, and our own script averages over energy, so counts and shares are approximate.", "A shell's centre is the mean energy of the middle 80% of its filled states, over all its element's atoms, and its marks are the means around their 10% and 90% points. Its count includes its share of the bonds, so a formally empty shell has one too.", "Energies are from the Fermi level, and states are counted down to −12 eV, or −17 for Al 3p. A shell may have gaps between its marks, so its centre is a mean and needn't be a level. Weight in a distant band can pull a mark far out, and the centre too.", "Densities of states are of both spins, and are converged to about 5%, except beside narrow peaks and in dips. Those at the Fermi level are averaged over about 0.1 eV, so beside a steep edge they take in its tail.", "The rest of the states lies in shells that aren't named, such as most elements' outer s, or in no orbital, as between the atoms. Most metals' empty p shells aren't projected on, so their neighbours' counts and shares take in part of that weight.", "The empty d shell of Ca is projected on for the shares, and not for the counts.", "The d shell of Ca is wide enough to take in part of the neighbours' states, so its weight at the Fermi level can be too high."], "structure": {"cell": {"a": 9.174, "b": 13.534, "c": 5.69, "beta": 104.23}, "sites": [["Ca", "4g", 0, 0.2412, 0], ["Ca", "4i", 0.3736, 0, 0.193], ["Ca", "8j", 0.1936, 0.1308, 0.5803], ["Pd", "4h", 0, 0.3164, 0.5], ["Al", "2a", 0, 0, 0]], "relaxed_in": "r²SCAN", "starting_structure": "a calculated one from the Alexandria database"}, "values": {"filled_shells": {"Pd 4d": {"electrons_per_atom": 9.7, "centre_eV": -3.0, "lower_mark_eV": -3.2, "upper_mark_eV": -2.8}, "Al 3p": {"electrons_per_atom": 3.6, "centre_eV": -1.05, "lower_mark_eV": -2.2, "upper_mark_eV": -0.2}}, "states_at_the_fermi_level_per_eV_per_atom": 0.59, "mean_states_per_eV_per_atom_in_ranges_from_the_fermi_level": {"−1.5 to 0 eV": 0.56, "−0.3 to 0 eV": 0.75, "0 to 0.3 eV": 0.55, "0 to 1.5 eV": 0.92}, "shares_at_the_fermi_level_percent": {"Ca 3d": 55, "Al 3p": 15, "Pd 4d": 2, "the rest": 29}, "states_at_the_fermi_level_per_eV_per_atom_of_its_element": {"Ca 3d": 0.44, "Pd 4d": 0.055, "Al 3p": 0.98}}, "ground_state": {"method": "r²SCAN", "program": "our DFT code", "energy_above_hull_meV_per_atom": 69, "magnetic_order": "none"}, "notes_on_the_results": {"notes": ["Within 1.5 eV of the Fermi level the density of states, per eV and atom and averaged over about 0.1 eV, is highest (1.38) at +1.30 eV. Within 1.5 eV of the Fermi level it is lowest (0.36) at −1.20 eV."]}, "run_times": {"this_property": ["Our DFT code, r²SCAN single point with density of states, 2 runs (11 atoms, 175 k-points, 972-point k-mesh for the density of states): 47 to 53 s each on 16 vCPUs (AMD EPYC).", "Of these, the runs added for the analysis of the shells (methods run: r²SCAN) used 14 vCPU-minutes.", "Of these, the runs added for the analysis of the Fermi level (methods run: r²SCAN) used 13 vCPU-minutes.", "A calculation may also rest on runs that weren't added for it."]}}